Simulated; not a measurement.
{"formula": "Bi3FeO7", "space_group": "P2_1", "property": "lattice thermal conductivity", "of": {"temperature_K": 600}, "method": {"name": "the phonons' Boltzmann equation with three-phonon, four-phonon and isotope scattering but none by spins, and wave-like tunnelling between branches, on forces from r²SCAN+U", "program": "The DFT code, phono3py 4.13 and FourPhonon 1.3, with our own scripts for the force constants", "known_error": "In our test of r²SCAN near 300 K on 7 crystals with such strongly damped phonons, it was typically a factor of 1.4 from the measured value, and mostly too low. None of those was a metal or a magnet, or held hydrogen."}, "notes": ["The crystal is taken as perfectly ordered, and any mixing of its elements on one kind of site, as in a solid solution, would usually lower the conductivity, and greatly if their masses differ widely.", "The conductivity is a mean over directions, for the perfect lattice as it is at 0 K, whether or not that survives to this temperature.", "The forces are those of the antiferromagnetic state that was calculated, at 0 K. Heat that the spins carry is left out, and so is their scattering of phonons. That scattering would lower the lattice's part, above all where the spins are disordered. In our test at 300 K, MnF₂, MnO and MnTe, and NiO and Fe₂O₃ with a U, came out at 0.7 to 1.4 times their measured conductivities, but Cr₂O₃ at 3.4 times.", "The strongest bonds set the cubic forces' share, which says little of a loosely held atom.", "The carriers' medians are weighted by the heat that each mode carries, and that of the free path needn't be the product of the other two. These medians follow whichever modes still carry the heat, so more scattering can raise them.", "Branches are counted from the lowest at each wavevector.", "The phonons' mesh has 343 wavevectors, and a listed mode's share of the heat is that of all its equivalent wavevectors together. The modes nearest Γ also stand for the longer waves that the mesh misses, so their shares, and those of the lowest frequencies, depend on the mesh.", "Tunnelling between branches is in the conductivity, and is left out of the shares of the heat and of the medians.", "The grains' walls are taken to scatter every phonon. The values by axis within one grain have the bulk crystal's tunnelling.", "An element's sites are numbered in the order in which the structure lists them.", "The heat capacity and the diffusivity too are the vibrations' alone.", "Wavevectors q are in the reciprocal axes of the conventional cell.", "The vibrations are calculated without spin–orbit coupling, which can shift them with such heavy atoms.", "The remaining notes are on the crystal's structure and ground state.", "In our tests on oxides, the gap in r²SCAN with a U missed measured ones by 0.5 eV on average, and was about as often too wide as too narrow.", "r²SCAN+U can choose the wrong magnetic order, or give one to a crystal that really has none."], "caution": "Some of these results are doubtful; see the notes after them.", "values": {"conductivity_W_per_m_K": 1.2, "conductivity_by_axis_W_per_m_K": {"a": 1.2, "b": 1.4, "c": 1.1}, "isotopically_pure_conductivity_W_per_m_K": 1.2, "conductivity_in_100_nm_grains_W_per_m_K": 1.1, "conductivity_by_axis_within_one_100_nm_grain_W_per_m_K": {"a": 1.1, "b": 1.2, "c": 1.0}, "frequency_below_which_heat_is_carried_in_100_nm_grains_cm-1": {"50%": 39, "90%": 203}, "percent_of_heat_by_the_lowest_three_branches_in_100_nm_grains": 67, "lattice_thermal_diffusivity_mm2_per_s": 0.44, "isochoric_heat_capacity_MJ_per_m3_K": 2.82, "heat_carriers": {"median_free_path_nm": 13, "median_speed_km_per_s": 2.0, "median_lifetime_ps": 5.9, "percent_of_heat_capacity_that_carries_half_the_heat": 0.32}, "frequency_below_which_heat_is_carried_cm-1": {"50%": 35, "90%": 164}, "percent_of_heat_by_frequency_cm-1": {"0 to 50": 71, "50 to 100": 13, "100 to 150": 5, "150 to 200": 3, "200 to 250": 2, "250 to 300": 1, "over 300": 5}, "percent_of_heat_by_branch": {"1": 29, "2": 28, "3": 16, "4": 2, "5": 2, "6": 1, "7 to 66": 23}, "modes_that_carry_the_most_heat": [{"branch": 1, "at": "q = (1/7, 0, 0)", "equivalent_wavevectors": 2, "frequency_cm-1": 18, "speed_km_per_s": 2.5, "lifetime_ps": 31, "percent_of_heat": 4.3}, {"branch": 2, "at": "q = (1/7, 0, 0)", "equivalent_wavevectors": 2, "frequency_cm-1": 19, "speed_km_per_s": 2.3, "lifetime_ps": 29, "percent_of_heat": 3.6}, {"branch": 1, "at": "q = (0, 1/7, 0)", "equivalent_wavevectors": 2, "frequency_cm-1": 14, "speed_km_per_s": 2.3, "lifetime_ps": 36, "percent_of_heat": 3.5}, {"branch": 2, "at": "q = (0, 1/7, 0)", "equivalent_wavevectors": 2, "frequency_cm-1": 18, "speed_km_per_s": 2.6, "lifetime_ps": 26, "percent_of_heat": 3.3}, {"branch": 1, "at": "q = (0, 0, 1/7)", "equivalent_wavevectors": 2, "frequency_cm-1": 17, "speed_km_per_s": 2.6, "lifetime_ps": 21, "percent_of_heat": 3.0}, {"branch": 3, "at": "q = (1/7, 1/7, 0)", "equivalent_wavevectors": 4, "frequency_cm-1": 44, "speed_km_per_s": 3.7, "lifetime_ps": 5.9, "percent_of_heat": 3.0}, {"branch": 3, "at": "q = (1/7, 0, 0)", "equivalent_wavevectors": 2, "frequency_cm-1": 34, "speed_km_per_s": 3.9, "lifetime_ps": 8.0, "percent_of_heat": 2.8}, {"branch": 3, "at": "q = (0, 1/7, 0)", "equivalent_wavevectors": 2, "frequency_cm-1": 27, "speed_km_per_s": 4.1, "lifetime_ps": 8.6, "percent_of_heat": 2.6}], "heat_capacity_weighted_anharmonic_linewidth_percent_of_frequency": 7.7, "cubic_forces_at_classical_thermal_displacements_percent_of_harmonic": 22, "four_phonon_percent_of_heat_carrying_phonons_scattering": 13, "tunnelling_percent_of_conductivity": 45}, "structure": {"cell": {"a": 6.353, "b": 7.566, "c": 6.683, "beta": 107.32}, "sites": [["Bi", "2a", 0.0103, 0, 0.4937], ["Bi", "2a", 0.4432, 0.7396, 0.4327], ["Bi", "2a", 0.4515, 0.4828, 0.9815], ["Fe", "2a", 0.0138, 0.251, 0.0164], ["O", "2a", 0.0528, 0.2887, 0.308], ["O", "2a", 0.0827, 0.6959, 0.3109], ["O", "2a", 0.109, 0.5005, 0.9503], ["O", "2a", 0.3123, 0.8199, 0.0909], ["O", "2a", 0.3424, 0.2084, 0.0365], ["O", "2a", 0.3481, 0.4963, 0.6493], ["O", "2a", 0.4249, 0.01, 0.6942]], "relaxed_in": "r²SCAN+U (U = 2.5 eV on Fe)", "starting_structure": "a calculated one from the Alexandria database"}, "ground_state": {"method": "r²SCAN+U", "program": "dft", "energy_above_hull_meV_per_atom": 63, "magnetic_order": "antiferromagnetic"}, "notes_on_the_results": {"notes": ["The force constants were fitted to the forces in 70 randomly displaced supercells, without the long-range forces of Born charges, which couldn't be calculated.", "The conductivity would be 9% higher without four-phonon scattering, and unchanged in the relaxation-time approximation.", "Our own correction for the longest sound waves, which phono3py's mesh samples poorly, gives 10% of the conductivity.", "Tunnelling isn't calculated again for the mean values without four-phonon scattering, with one isotope of each element and in grains, but is held at 0.55 W/(m K).", "By the fitted force constants, the lowest optical mode at Γ is 51 cm⁻¹, with 94% of its kinetic energy on Bi (65% on Bi1 and 23% on Bi2); and the lowest mode of the waves that double the cell, at q = (1/2, 0, 0), is 41 cm⁻¹, with 84% of its kinetic energy on Bi (39% on Bi1 and 36% on Bi2) and 11% on O.", "At 600 K its phonons are strongly damped. Heat then also shifts their frequencies, which is left out, and can change the value by a third or more.", "A separate calculation of its harmonic spectrum, by frozen waves, found no imaginary mode at its own wavevectors.", "The remaining notes are on the crystal's structure and ground state.", "The crystal's relaxation began in space group C222_1 with 22 atoms in the primitive cell, and didn't keep that symmetry.", "The pattern of the opposed spins is in doubt, since the order that was lowest in rougher runs seems to lack a change of structure by which the ground state gained."]}, "run_times": {"this_property": ["Drawing of randomly displaced supercells: 8 s on 4 vCPUs (AMD EPYC).", "r²SCAN+U single point, 74 runs (spin-polarised): from 88 s (132 atoms, 6 k-points) to 8.3 min (220 atoms, 2×2×2 k-mesh) on 16 vCPUs (AMD EPYC), summing to 3.7 h.", "PBEsol+U single point, 4 runs (spin-polarised): from 27 s (44 atoms, 16 k-points) to 97 s (44 atoms, 96 k-points) on 16 vCPUs (AMD EPYC), summing to 4.6 min.", "PBEsol+U relaxation (44 atoms, 36 k-points, spin-polarised, 10 steps): 3.5 min on 16 vCPUs (AMD EPYC).", "PBEsol+U single point with band energies, 4 runs (22 atoms, 128 k-points, spin-polarised): from 38 s (bands at 15 k-points) to 1.7 min (bands at 245 k-points) on 16 vCPUs (AMD EPYC), summing to 3.7 min.", "phono3py and FourPhonon, phonon Boltzmann transport with three-phonon scattering and randomly sampled four-phonon processes, after a fit of force constants to given forces (22 atoms, 343 three-phonon q-points): 16 min on 16 vCPUs (Intel Xeon).", "Together these used 66 vCPU-hours."]}}